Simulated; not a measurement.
{"formula": "Sn(SCN)2", "space_group": "P-1", "property": "relaxed structure and formation energy", "method": {"name": "r²SCAN+rVV10", "program": "dft", "known_error": "On crystals of molecules or chains in our tests, it missed measured formation enthalpies by 0.07 eV per atom and volumes by 3% on average. Its competing phases and elements may have used one too. Put on one zero, their energies agreed within 0.13 meV per atom in nine of ten, but about one magnetic run in fifty ended in another state."}, "notes": ["The values with spin–orbit coupling rest on a further run, with no atom moved. All the others leave it out.", "The hull is built from a list of measured and predicted phases of these elements, in the same method. Most of those were relaxed by a learned potential and then loosely by DFT, which in a few left the potential's cell as it was.", "A label such as C1 counts that element's sites, in the structure's order.", "Our list of phases has no other structure of this formula, so none was compared.", "The gap in r²SCAN+rVV10 is typically 20 to 30% too narrow, by our tests."], "values": {"formation_energy_eV_per_atom": 0.123, "energy_above_hull_meV_per_atom": 360, "cohesive_energy_eV_per_atom": 4.82, "band_gap_eV": 2.61, "gap_is_direct": false, "least_direct_gap_eV": 2.7, "density_g_per_cm3": 2.86, "volume_Å3_per_atom": 19.49, "magnetic_order": "none", "formation_energy_with_spin_orbit_eV_per_atom": 0.128, "band_gap_with_spin_orbit_eV": 2.59, "least_direct_gap_with_spin_orbit_eV": 2.68, "dimensions_of_bonding": 1, "is_polar": false, "nearest_neighbours_Å": {"C–N": 1.17, "C–S": 1.62, "Sn–N": 2.18}, "neighbours": {"Sn": "2 N at 2.18 and 2.24 Å (85° apart) and 2 S at 2.86 and 3.06 Å [SnN₂S₂, all to one side, with angles of 73 to 149°; 1 more S at 3.40 Å]", "C1 and C2": "1 N at 1.17 to 1.18 Å and 1 S at 1.62 Å (N–C–S 177 to 178°)", "N1 and N2": "1 C at 1.17 to 1.18 Å and 1 Sn at 2.18 to 2.24 Å (C–N–Sn 144 to 175°)", "S1 and S2": "1 C at 1.62 Å and 1 Sn at 2.86 to 3.06 Å (C–S–Sn 99 to 106°)"}, "shortest_distances_of_other_pairs_Å": {"Sn–C": 3.27}, "lowest_mixture_of_other_formulas": [{"formula": "SnS2", "space_group": "P-3m1", "share_of_atoms": 0.429, "formation_energy_eV_per_atom": -0.521, "structure_is_from": "the Materials Project"}, {"formula": "N2", "space_group": "P4_2/mnm", "share_of_atoms": 0.286, "formation_energy_eV_per_atom": -0.047, "structure_is_from": "the Materials Project"}, {"formula": "C", "share_of_atoms": 0.286}], "energy_above_that_mixture_meV_per_atom": 360}, "measured": ["Measured at an unlisted temperature: a = 4.924 Å, b = 5.665 Å, c = 10.242 Å, α = 100.62°, β = 96.87° and γ = 93.33° (Journal of the Chemical Society. Dalton Transactions, Inorganic Chemistry, page 1797, 1978; COD 4031450). The relaxed volume is 1.8% smaller. In the measured cell, the relaxed fractional coordinates put every atom within 0.08 Å of its measured place. One C atom's nearest N in the measured crystal lies at 1.14 Å, and in the relaxed one those two lie 1.18 Å apart. Either the calculation or the measurement may be at fault, since published coordinates are often much less sure than the cell.", "Measured: optical gap 3.37 eV (powder, diffuse reflectance).", "Measured: volume 19.85 Å³/atom (diffraction)."], "structure": {"cell": {"a": 4.824, "b": 5.678, "c": 10.234, "alpha": 100.25, "beta": 96.84, "gamma": 93.66}, "sites": [["Sn", "2i", 0.1782, 0.1993, 0.2446], ["C", "2i", 0.1845, 0.3991, 0.8719], ["C", "2i", 0.2027, 0.748, 0.4999], ["N", "2i", 0.0809, 0.7737, 0.5935], ["N", "2i", 0.1402, 0.5904, 0.8498], ["S", "2i", 0.2619, 0.1399, 0.9038], ["S", "2i", 0.3826, 0.7175, 0.3753]], "relaxed_in": "r²SCAN+rVV10", "before_relaxation": {"source": "a measured one from the Crystallography Open Database", "space_group": "P-1", "cell": {"a": 4.924, "b": 5.665, "c": 10.242, "alpha": 100.62, "beta": 96.87, "gamma": 93.33}, "sites": [["Sn", "2i", 0.1712, 0.1862, 0.2438], ["C", "2i", 0.186, 0.403, 0.871], ["C", "2i", 0.203, 0.747, 0.501], ["N", "2i", 0.083, 0.775, 0.593], ["N", "2i", 0.137, 0.587, 0.848], ["S", "2i", 0.2652, 0.1398, 0.9042], ["S", "2i", 0.3773, 0.7159, 0.3755]]}}, "notes_on_the_results": {"notes": ["DFT reaches this structure both by itself and after a learned potential has taken the relaxation's first steps. No distortion of lower symmetry was looked for, except any that an order of spins or orbitals brings, so the crystal may be unstable against one.", "The strongest bonds, judged by their lengths, form chains, and the shortest contact between those is Sn–S at 3.06 Å.", "The formation energy is relative to grey Sn, graphite, N₂ molecules and orthorhombic S₈.", "No moments survive from a start with parallel spins.", "The band gap is indirect, from a point near k = (0.43, 0.43, −0.38) to the zone-boundary point k = (0, 0.5, 0). The least direct gap lies at the zone-boundary point k = (0, 0.5, 0). Here k is in the reciprocal axes of the conventional cell."]}, "run_times": {"relaxation_and_ground_state": ["r²SCAN+rVV10 single point, 2 runs (14 atoms, 32 k-points, spin-polarised): 6 to 9 s each on 16 vCPUs (AMD EPYC).", "r²SCAN+rVV10 single point (14 atoms, 24 k-points): 9 s on 4 vCPUs (AMD EPYC).", "r²SCAN+rVV10 relaxation, 3 runs (14 atoms): from 11 s (24 k-points, 9 steps) to 15 s (32 k-points, 11 steps) on 16 vCPUs (AMD EPYC), summing to 37 s.", "r²SCAN+rVV10 single point with band energies, 3 runs (14 atoms, 40 k-points): from 7 s (bands at 30 k-points) to 11 s (bands at 36 k-points) on 16 vCPUs (AMD EPYC), summing to 28 s.", "r²SCAN+rVV10+SOC single point with band energies (14 atoms, 24 k-points, bands at 15 k-points): 10 s on 16 vCPUs (AMD EPYC).", "Together these used 25 vCPU-minutes."]}}